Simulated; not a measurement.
{"material": "amorphous Hf₀.₆Be₀.₄O₁.₆ on 4H-SiC", "family": "amorphous insulators on GaN and silicon carbide", "design": {"channel": "4H-SiC", "host": "Hf", "guest": "Be", "share": 0.4, "nitrogen": 0}, "what": "one periodic stack of amorphous Hf₀.₆Be₀.₄O₁.₆ and 4H-SiC(0001), with two interfaces", "formula": "Be16Hf24C120H24O76Si120", "method": "Quenched from the melt with the learned potential PET-MAD, and partly relaxed in r²SCAN with the channel's inner planes held. The barriers use this stack's line-up, HSE06 edges for the channel, and dielectric-dependent PBE0 edges for the vibrating glass. The channel is two mirrored halves, whose backs are capped with hydrogen and face each other across a gap.", "check_against_measurements": {"summary": "Barriers for holes were compared with 18 photoemission values from three groups, mostly of simple oxides on GaN. A change of insulator within one group's values was 0.63 eV off, against 1.03 eV for predicting no change, but among the metal oxides alone it was hardly better than predicting no change. Barriers for electrons failed the same check (1.6 eV off, no better than no change), and oxynitrides, the interface's own dipole and the other properties are unchecked.", "properties": {"barrier for holes": {"bar": "missed, with an error in a change of 0.63 eV, where 0.5 was allowed and predicting no change gives 1.03", "least_change_taken_as_resolved": "0.65 eV"}}, "failed": {"barrier for electrons": "an error in a change of 1.63 eV, against a bar of 0.50 and 1.60 for predicting no change"}}, "known_limit": "Against 12 measured cases on GaN and SiC, ten of this method's conduction edges were within about 0.8 eV, as often high as low. MgO's was about 3 eV too low, and that of an oxide of Al and Ti 1.5 eV too high. So a change in the barrier for electrons between insulators was no better than predicting none.", "caveats": ["By our own rule, a cell is partly crystallised if its cations' strongest Bragg peak is over half a perfect crystal's. Glassy ones have 0.15 to 0.4 of it, and some lie between.", "The hybrid's gaps of these glasses can miss those of real films by about 2 eV either way. Silica's is 9.9 eV against a measured 8.9 (Afanas'ev and Stesmans, 2000), and MgO's barriers on GaN are 2.3 eV for holes and 0.1 for electrons, against a measured 1.2 and 2.8 (Supardan and colleagues, 2019)."], "against_photoemission": "This very pair wasn't compared. In the check's HfO₂ on 4H-SiC, the insulator's conduction edge over the channel's valence edge is 0.23 eV above one group's measured value, and the barrier for holes is 0.57 eV above one group's measured value. This design may miss by another amount.", "quench_ps": 14.7, "partly_crystallised": false, "strongest_bragg_peak_of_the_cations": 0.246, "barriers_ev": {"electrons": 1.575, "holes": 1.61}, "r2scan_gap_at_one_k_point_ev": 2.068, "largest_force_left_ev_angstrom": 0.093, "structure_from_learned_potential": {"lattice_angstrom": [[9.228, 5.328, 0.0], [-9.228, 5.328, 0.0], [0.0, 0.0, 43.068]], "sites_fractional": [["Si", 0.0023, 0.5035, 0.6357], ["Si", 0.1709, 0.8415, 0.6375], ["Si", 0.0018, 0.0066, 0.6367], ["Si", 0.1685, 0.3352, 0.6344], ["Si", 0.3357, 0.6731, 0.635], ["Si", 0.3382, 0.171, 0.6345], ["Si", 0.4989, 0.4989, 0.6366], ["Si", 0.672, 0.8403, 0.6373], ["Si", 0.5031, 0.0039, 0.6364], ["Si", 0.6755, 0.3414, 0.636], ["Si", 0.8351, 0.6719, 0.6364], ["Si", 0.8375, 0.1721, 0.6371], ["C", 0.1682, 0.6728, 0.622], ["C", 0.3364, 0.0033, 0.6213], ["C", 0.1691, 0.1688, 0.621], ["C", 0.3357, 0.5044, 0.6216], ["C", 0.5043, 0.8373, 0.6219], ["C", 0.5052, 0.3372, 0.6215], ["C", 0.6657, 0.6694, 0.6226], ["C", 0.8363, 0.005, 0.6218], ["C", 0.6703, 0.1712, 0.6225], ["C", 0.8386, 0.5072, 0.621], ["C", 0.0031, 0.8394, 0.6229], ["C", 0.0017, 0.3367, 0.6211], ["Si", 0.1665, 0.6679, 0.5779], ["Si", 0.3336, 0.0002, 0.5777], ["Si", 0.1665, 0.1664, 0.5775], ["Si", 0.3341, 0.501, 0.5777], ["Si", 0.5011, 0.8339, 0.578], ["Si", 0.5012, 0.3341, 0.5777], ["Si", 0.666, 0.6671, 0.5783], ["Si", 0.8338, 0.0008, 0.578], ["Si", 0.6673, 0.1674, 0.5782], ["Si", 0.8342, 0.5012, 0.5776], ["Si", 0.0007, 0.8344, 0.5783], ["Si", 0.9997, 0.3335, 0.5776], ["C", 0.1667, 0.5, 0.5634], ["C", 0.3333, 0.8333, 0.5634], ["C", 0.1667, 1.0, 0.5634], ["C", 0.3333, 0.3333, 0.5634], ["C", 0.5, 0.6667, 0.5634], ["C", 0.5, 0.1667, 0.5634], ["C", 0.6667, 0.5, 0.5634], ["C", 0.8333, 0.8333, 0.5634], ["C", 0.6667, 1.0, 0.5634], ["C", 0.8333, 0.3333, 0.5634], ["C", 0.0, 0.6667, 0.5634], ["C", 0.0, 0.1667, 0.5634], ["Si", 0.1667, 0.5, 0.5194], ["Si", 0.3333, 0.8333, 0.5194], ["Si", 0.1667, 1.0, 0.5194], ["Si", 0.3333, 0.3333, 0.5194], ["Si", 0.5, 0.6667, 0.5194], ["Si", 0.5, 0.1667, 0.5194], ["Si", 0.6667, 0.5, 0.5194], ["Si", 0.8333, 0.8333, 0.5194], ["Si", 0.6667, 1.0, 0.5194], ["Si", 0.8333, 0.3333, 0.5194], ["Si", 0.0, 0.6667, 0.5194], ["Si", 0.0, 0.1667, 0.5194], ["C", 0.1667, 0.6667, 0.5047], ["C", 0.3333, 0.0, 0.5047], ["C", 0.1667, 0.1667, 0.5047], ["C", 0.3333, 0.5, 0.5047], ["C", 0.5, 0.8333, 0.5047], ["C", 0.5, 0.3333, 0.5047], ["C", 0.6667, 0.6667, 0.5047], ["C", 0.8333, 0.0, 0.5047], ["C", 0.6667, 0.1667, 0.5047], ["C", 0.8333, 0.5, 0.5047], ["C", 0.0, 0.8333, 0.5047], ["C", 0.0, 0.3333, 0.5047], ["Si", 0.1667, 0.6667, 0.4609], ["Si", 0.3333, 0.0, 0.4609], ["Si", 0.1667, 0.1667, 0.4609], ["Si", 0.3333, 0.5, 0.4609], ["Si", 0.5, 0.8333, 0.4609], ["Si", 0.5, 0.3333, 0.4609], ["Si", 0.6667, 0.6667, 0.4609], ["Si", 0.8333, 0.0, 0.4609], ["Si", 0.6667, 0.1667, 0.4609], ["Si", 0.8333, 0.5, 0.4609], ["Si", 0.0, 0.8333, 0.4609], ["Si", 0.0, 0.3333, 0.4609], ["C", 1.0, 0.5, 0.4464], ["C", 0.1667, 0.8333, 0.4464], ["C", 0.0, 0.0, 0.4464], ["C", 0.1667, 0.3333, 0.4464], ["C", 0.3333, 0.6667, 0.4464], ["C", 0.3333, 0.1667, 0.4464], ["C", 0.5, 0.5, 0.4464], ["C", 0.6667, 0.8333, 0.4464], ["C", 0.5, 1.0, 0.4464], ["C", 0.6667, 0.3333, 0.4464], ["C", 0.8333, 0.6667, 0.4464], ["C", 0.8333, 0.1667, 0.4464], ["Si", 1.0, 0.5, 0.4025], ["Si", 0.1667, 0.8333, 0.4025], ["Si", 0.0, 0.0, 0.4025], ["Si", 0.1667, 0.3333, 0.4025], ["Si", 0.3333, 0.6667, 0.4025], ["Si", 0.3333, 0.1667, 0.4025], ["Si", 0.5, 0.5, 0.4025], ["Si", 0.6667, 0.8333, 0.4025], ["Si", 0.5, 1.0, 0.4025], ["Si", 0.6667, 0.3333, 0.4025], ["Si", 0.8333, 0.6667, 0.4025], ["Si", 0.8333, 0.1667, 0.4025], ["C", 0.1667, 0.6667, 0.3878], ["C", 0.3333, 0.0, 0.3878], ["C", 0.1667, 0.1667, 0.3878], ["C", 0.3333, 0.5, 0.3878], ["C", 0.5, 0.8333, 0.3878], ["C", 0.5, 0.3333, 0.3878], ["C", 0.6667, 0.6667, 0.3878], ["C", 0.8333, 0.0, 0.3878], ["C", 0.6667, 0.1667, 0.3878], ["C", 0.8333, 0.5, 0.3878], ["C", 0.0, 0.8333, 0.3878], ["C", 0.0, 0.3333, 0.3878], ["H", 0.1667, 0.6667, 0.363], ["H", 0.3333, 0.0, 0.363], ["H", 0.1667, 0.1667, 0.363], ["H", 0.3333, 0.5, 0.363], ["H", 0.5, 0.8333, 0.363], ["H", 0.5, 0.3333, 0.363], ["H", 0.6667, 0.6667, 0.363], ["H", 0.8333, 0.0, 0.363], ["H", 0.6667, 0.1667, 0.363], ["H", 0.8333, 0.5, 0.363], ["H", 0.0, 0.8333, 0.363], ["H", 0.0, 0.3333, 0.363], ["Si", 0.998, 0.5015, 0.9998], ["Si", 0.1684, 0.8343, 0.0002], ["Si", 0.9941, 0.9938, 0.9982], ["Si", 0.1632, 0.3295, 0.9987], ["Si", 0.3309, 0.6676, 0.9994], ["Si", 0.3299, 0.1633, 0.9992], ["Si", 0.4972, 0.4997, 0.0083], ["Si", 0.6654, 0.8353, 0.9991], ["Si", 0.4977, 1.0, 0.0011], ["Si", 0.6674, 0.3343, 0.0005], ["Si", 0.8295, 0.6616, 0.0003], ["Si", 0.8266, 0.163, 0.9988], ["C", 0.1659, 0.6667, 0.0149], ["C", 0.3321, 0.0004, 0.0154], ["C", 0.1629, 0.1628, 0.0133], ["C", 0.3298, 0.4995, 0.0142], ["C", 0.4987, 0.8324, 0.0142], ["C", 0.4971, 0.332, 0.0143], ["C", 0.6648, 0.6679, 0.0147], ["C", 0.8313, 0.9989, 0.0142], ["C", 0.6638, 0.1667, 0.015], ["C", 0.8319, 0.4991, 0.0153], ["C", 0.9978, 0.8297, 0.0138], ["C", 0.9966, 0.3318, 0.0129], ["Si", 0.1665, 0.667, 0.0585], ["Si", 0.3327, 0.9998, 0.0587], ["Si", 0.1651, 0.1651, 0.0577], ["Si", 0.332, 0.5, 0.0591], ["Si", 0.4999, 0.8336, 0.0583], ["Si", 0.4993, 0.3322, 0.0592], ["Si", 0.6671, 0.6679, 0.0593], ["Si", 0.8332, 0.0003, 0.058], ["Si", 0.6667, 0.1667, 0.0585], ["Si", 0.8339, 0.5, 0.0587], ["Si", 0.0001, 0.8328, 0.058], ["Si", 0.9989, 0.3325, 0.0576], ["C", 0.1667, 0.5, 0.073], ["C", 0.3333, 0.8333, 0.073], ["C", 0.1667, 1.0, 0.073], ["C", 0.3333, 0.3333, 0.073], ["C", 0.5, 0.6667, 0.073], ["C", 0.5, 0.1667, 0.073], ["C", 0.6667, 0.5, 0.073], ["C", 0.8333, 0.8333, 0.073], ["C", 0.6667, 1.0, 0.073], ["C", 0.8333, 0.3333, 0.073], ["C", 0.0, 0.6667, 0.073], ["C", 0.0, 0.1667, 0.073], ["Si", 0.1667, 0.5, 0.1169], ["Si", 0.3333, 0.8333, 0.1169], ["Si", 0.1667, 1.0, 0.1169], ["Si", 0.3333, 0.3333, 0.1169], ["Si", 0.5, 0.6667, 0.1169], ["Si", 0.5, 0.1667, 0.1169], ["Si", 0.6667, 0.5, 0.1169], ["Si", 0.8333, 0.8333, 0.1169], ["Si", 0.6667, 1.0, 0.1169], ["Si", 0.8333, 0.3333, 0.1169], ["Si", 0.0, 0.6667, 0.1169], ["Si", 0.0, 0.1667, 0.1169], ["C", 0.1667, 0.6667, 0.1316], ["C", 0.3333, 0.0, 0.1316], ["C", 0.1667, 0.1667, 0.1316], ["C", 0.3333, 0.5, 0.1316], ["C", 0.5, 0.8333, 0.1316], ["C", 0.5, 0.3333, 0.1316], ["C", 0.6667, 0.6667, 0.1316], ["C", 0.8333, 0.0, 0.1316], ["C", 0.6667, 0.1667, 0.1316], ["C", 0.8333, 0.5, 0.1316], ["C", 0.0, 0.8333, 0.1316], ["C", 0.0, 0.3333, 0.1316], ["Si", 0.1667, 0.6667, 0.1754], ["Si", 0.3333, 0.0, 0.1754], ["Si", 0.1667, 0.1667, 0.1754], ["Si", 0.3333, 0.5, 0.1754], ["Si", 0.5, 0.8333, 0.1754], ["Si", 0.5, 0.3333, 0.1754], ["Si", 0.6667, 0.6667, 0.1754], ["Si", 0.8333, 0.0, 0.1754], ["Si", 0.6667, 0.1667, 0.1754], ["Si", 0.8333, 0.5, 0.1754], ["Si", 0.0, 0.8333, 0.1754], ["Si", 0.0, 0.3333, 0.1754], ["C", 1.0, 0.5, 0.1899], ["C", 0.1667, 0.8333, 0.1899], ["C", 0.0, 0.0, 0.1899], ["C", 0.1667, 0.3333, 0.1899], ["C", 0.3333, 0.6667, 0.1899], ["C", 0.3333, 0.1667, 0.1899], ["C", 0.5, 0.5, 0.1899], ["C", 0.6667, 0.8333, 0.1899], ["C", 0.5, 1.0, 0.1899], ["C", 0.6667, 0.3333, 0.1899], ["C", 0.8333, 0.6667, 0.1899], ["C", 0.8333, 0.1667, 0.1899], ["Si", 1.0, 0.5, 0.2339], ["Si", 0.1667, 0.8333, 0.2339], ["Si", 0.0, 0.0, 0.2339], ["Si", 0.1667, 0.3333, 0.2339], ["Si", 0.3333, 0.6667, 0.2339], ["Si", 0.3333, 0.1667, 0.2339], ["Si", 0.5, 0.5, 0.2339], ["Si", 0.6667, 0.8333, 0.2339], ["Si", 0.5, 1.0, 0.2339], ["Si", 0.6667, 0.3333, 0.2339], ["Si", 0.8333, 0.6667, 0.2339], ["Si", 0.8333, 0.1667, 0.2339], ["C", 0.1667, 0.6667, 0.2485], ["C", 0.3333, 0.0, 0.2485], ["C", 0.1667, 0.1667, 0.2485], ["C", 0.3333, 0.5, 0.2485], ["C", 0.5, 0.8333, 0.2485], ["C", 0.5, 0.3333, 0.2485], ["C", 0.6667, 0.6667, 0.2485], ["C", 0.8333, 0.0, 0.2485], ["C", 0.6667, 0.1667, 0.2485], ["C", 0.8333, 0.5, 0.2485], ["C", 0.0, 0.8333, 0.2485], ["C", 0.0, 0.3333, 0.2485], ["H", 0.1667, 0.6667, 0.2733], ["H", 0.3333, 0.0, 0.2733], ["H", 0.1667, 0.1667, 0.2733], ["H", 0.3333, 0.5, 0.2733], ["H", 0.5, 0.8333, 0.2733], ["H", 0.5, 0.3333, 0.2733], ["H", 0.6667, 0.6667, 0.2733], ["H", 0.8333, 0.0, 0.2733], ["H", 0.6667, 0.1667, 0.2733], ["H", 0.8333, 0.5, 0.2733], ["H", 0.0, 0.8333, 0.2733], ["H", 0.0, 0.3333, 0.2733], ["Be", 0.9627, 0.3498, 0.9125], ["Hf", 0.0483, 0.2173, 0.8109], ["O", 0.669, 0.8388, 0.9608], ["Hf", 0.172, 0.0312, 0.7042], ["O", 0.8248, 0.5287, 0.73], ["Hf", 0.3741, 0.9428, 0.8769], ["O", 0.8803, 0.7605, 0.7799], ["O", 0.8161, 0.3552, 0.9068], ["Hf", 0.3607, 0.8542, 0.7057], ["Hf", 0.4606, 0.8519, 0.8048], ["O", 0.2689, 0.2264, 0.7243], ["O", 0.321, 0.5028, 0.7322], ["O", 0.1889, 0.7725, 0.8955], ["O", 0.504, 0.8026, 0.7243], ["O", 0.041, 0.9048, 0.7376], ["O", 0.3229, 0.6769, 0.6735], ["Be", 0.6969, 0.5646, 0.8369], ["O", 0.845, 0.171, 0.6754], ["O", 0.185, 0.6795, 0.7295], ["O", 0.1914, 0.9026, 0.845], ["Be", 0.4761, 0.3142, 0.8757], ["O", 0.4508, 0.3759, 0.7695], ["O", 0.6222, 0.6289, 0.8108], ["O", 0.6566, 0.8899, 0.7903], ["Hf", 0.7172, 0.4673, 0.926], ["O", 0.203, 0.7896, 0.7903], ["O", 0.369, 0.045, 0.9148], ["O", 0.0345, 0.6101, 0.8439], ["O", 0.1777, 0.3198, 0.7748], ["O", 0.119, 0.4602, 0.8132], ["Hf", 0.8982, 0.4291, 0.8145], ["O", 0.5379, 0.3326, 0.7182], ["Hf", 0.1852, 0.5274, 0.8602], ["Hf", 0.1659, 0.6617, 0.9354], ["Be", 0.4664, 0.6567, 0.7445], ["O", 0.7954, 0.1424, 0.9616], ["O", 0.6681, 0.3469, 0.9634], ["O", 0.6461, 0.3149, 0.7844], ["O", 0.1043, 0.4968, 0.9044], ["O", 0.0211, 0.3826, 0.7286], ["Be", 0.403, 0.3034, 0.6976], ["O", 0.3909, 0.1549, 0.8606], ["O", 0.1853, 0.864, 0.676], ["O", 0.9993, 0.0192, 0.6758], ["O", 0.2271, 0.2111, 0.911], ["Hf", 0.0633, 0.1318, 0.8795], ["O", 0.4601, 0.8267, 0.9062], ["Be", 0.1806, 0.7615, 0.8266], ["O", 0.0011, 0.9258, 0.8952], ["Hf", 0.8334, 0.3561, 0.7085], ["O", 0.8032, 0.6496, 0.963], ["O", 0.7953, 0.9899, 0.725], ["O", 0.9881, 0.5276, 0.7735], ["O", 0.8243, 0.6725, 0.6738], ["Hf", 0.006, 0.7588, 0.8727], ["O", 0.8711, 0.2326, 0.7931], ["O", 0.1742, 0.3397, 0.672], ["Hf", 0.7413, 0.0741, 0.7632], ["Hf", 0.1808, 0.4905, 0.6984], ["Hf", 0.5511, 0.2222, 0.8268], ["O", 0.7911, 0.5326, 0.8128], ["O", 0.7043, 0.3641, 0.6734], ["Hf", 0.6581, 0.5296, 0.7768], ["O", 0.4943, 0.9898, 0.6738], ["O", 0.1946, 0.8464, 0.9617], ["O", 0.8186, 0.722, 0.8518], ["O", 0.6196, 0.6366, 0.7379], ["O", 0.5776, 0.4109, 0.8503], ["O", 0.9925, 0.2192, 0.9135], ["O", 0.3358, 0.1746, 0.6724], ["O", 0.6973, 0.866, 0.6752], ["O", 0.3663, 0.5375, 0.8725], ["Be", 0.7317, 0.9815, 0.8699], ["O", 0.5278, 0.0209, 0.774], ["Be", 0.3626, 0.1944, 0.9237], ["O", 0.3639, 0.1253, 0.7995], ["O", 0.5046, 0.0147, 0.837], ["Be", 0.3436, 0.0019, 0.9496], ["Be", 0.9423, 0.9111, 0.7636], ["O", 0.7439, 0.9064, 0.9044], ["Hf", 0.0493, 0.7255, 0.7588], ["O", 0.3854, 0.6678, 0.7772], ["Be", 0.2613, 0.0747, 0.8313], ["Hf", 0.4721, 0.186, 0.7567], ["Hf", 0.7842, 0.8456, 0.8186], ["Be", 0.7467, 0.2444, 0.8803], ["O", 0.3318, 0.0046, 0.7278], ["O", 0.9086, 0.6569, 0.9117], ["O", 0.6744, 0.0829, 0.8885], ["Hf", 0.6475, 0.995, 0.9327], ["O", 0.4882, 0.995, 0.9627], ["O", 0.4894, 0.4746, 0.6749], ["O", 0.1777, 0.3367, 0.962], ["O", 0.1518, 0.1316, 0.8358], ["O", 0.7544, 0.2877, 0.8461], ["Hf", 0.8443, 0.8141, 0.9296], ["Be", 0.3073, 0.3461, 0.7519], ["Hf", 0.1779, 0.5128, 0.7683], ["O", 0.932, 0.0204, 0.7855], ["O", 0.9754, 0.9688, 0.9609], ["Hf", 0.6722, 0.5413, 0.7037], ["O", 0.6505, 0.6281, 0.9132], ["O", 0.6158, 0.8298, 0.8501], ["Hf", 0.5406, 0.704, 0.8884], ["O", 0.3412, 0.1483, 0.9619], ["O", 0.8727, 0.0306, 0.8483], ["O", 0.5146, 0.3305, 0.9102], ["O", 0.0068, 0.4923, 0.6739], ["O", 0.0005, 0.5215, 0.962], ["Be", 0.6547, 0.8626, 0.71], ["O", 0.3197, 0.6626, 0.9617], ["Be", 0.8532, 0.0334, 0.6897], ["O", 0.0663, 0.3053, 0.8559], ["O", 0.3118, 0.7404, 0.8409], ["O", 0.6948, 0.1933, 0.7332], ["Be", 0.1352, 0.2552, 0.9323]]}, "structure_after_r2scan": {"lattice_angstrom": [[9.228, 5.328, 0.0], [-9.228, 5.328, 0.0], [0.0, 0.0, 43.068]], "sites_fractional": [["Si", 0.002, 0.5012, 0.6354], ["Si", 0.1699, 0.839, 0.6372], ["Si", 0.0009, 0.0043, 0.6366], ["Si", 0.1682, 0.3333, 0.6344], ["Si", 0.3351, 0.671, 0.6349], ["Si", 0.3372, 0.1691, 0.6348], ["Si", 0.4989, 0.4973, 0.6366], ["Si", 0.671, 0.8378, 0.6372], ["Si", 0.5022, 0.0018, 0.6365], ["Si", 0.6745, 0.3393, 0.636], ["Si", 0.8346, 0.6697, 0.6364], ["Si", 0.8368, 0.1698, 0.6369], ["C", 0.1677, 0.6708, 0.6219], ["C", 0.336, 0.002, 0.6214], ["C", 0.1686, 0.1671, 0.6211], ["C", 0.3354, 0.5028, 0.6216], ["C", 0.5037, 0.8356, 0.6219], ["C", 0.5044, 0.3351, 0.6216], ["C", 0.6656, 0.6678, 0.6226], ["C", 0.8355, 0.003, 0.6217], ["C", 0.6695, 0.1693, 0.6226], ["C", 0.838, 0.5052, 0.6211], ["C", 0.0022, 0.8374, 0.6228], ["C", 0.0013, 0.3345, 0.621], ["Si", 0.1664, 0.6676, 0.5779], ["Si", 0.3337, 0.0, 0.5779], ["Si", 0.1664, 0.1661, 0.5776], ["Si", 0.3341, 0.5007, 0.5778], ["Si", 0.5009, 0.8335, 0.578], ["Si", 0.5011, 0.3336, 0.5778], ["Si", 0.6659, 0.6667, 0.5784], ["Si", 0.8337, 0.0006, 0.578], ["Si", 0.6671, 0.167, 0.5783], ["Si", 0.8343, 0.501, 0.5777], ["Si", 0.0005, 0.8341, 0.5783], ["Si", 0.9996, 0.333, 0.5776], ["C", 0.1667, 0.5, 0.5634], ["C", 0.3333, 0.8333, 0.5634], ["C", 0.1667, 1.0, 0.5634], ["C", 0.3333, 0.3333, 0.5634], ["C", 0.5, 0.6667, 0.5634], ["C", 0.5, 0.1667, 0.5634], ["C", 0.6667, 0.5, 0.5634], ["C", 0.8333, 0.8333, 0.5634], ["C", 0.6667, 1.0, 0.5634], ["C", 0.8333, 0.3333, 0.5634], ["C", 0.0, 0.6667, 0.5634], ["C", 0.0, 0.1667, 0.5634], ["Si", 0.1667, 0.5, 0.5194], ["Si", 0.3333, 0.8333, 0.5194], ["Si", 0.1667, 1.0, 0.5194], ["Si", 0.3333, 0.3333, 0.5194], ["Si", 0.5, 0.6667, 0.5194], ["Si", 0.5, 0.1667, 0.5194], ["Si", 0.6667, 0.5, 0.5194], ["Si", 0.8333, 0.8333, 0.5194], ["Si", 0.6667, 1.0, 0.5194], ["Si", 0.8333, 0.3333, 0.5194], ["Si", 0.0, 0.6667, 0.5194], ["Si", 0.0, 0.1667, 0.5194], ["C", 0.1667, 0.6667, 0.5047], ["C", 0.3333, 0.0, 0.5047], ["C", 0.1667, 0.1667, 0.5047], ["C", 0.3333, 0.5, 0.5047], ["C", 0.5, 0.8333, 0.5047], ["C", 0.5, 0.3333, 0.5047], ["C", 0.6667, 0.6667, 0.5047], ["C", 0.8333, 0.0, 0.5047], ["C", 0.6667, 0.1667, 0.5047], ["C", 0.8333, 0.5, 0.5047], ["C", 0.0, 0.8333, 0.5047], ["C", 0.0, 0.3333, 0.5047], ["Si", 0.1667, 0.6667, 0.4609], ["Si", 0.3333, 0.0, 0.4609], ["Si", 0.1667, 0.1667, 0.4609], ["Si", 0.3333, 0.5, 0.4609], ["Si", 0.5, 0.8333, 0.4609], ["Si", 0.5, 0.3333, 0.4609], ["Si", 0.6667, 0.6667, 0.4609], ["Si", 0.8333, 0.0, 0.4609], ["Si", 0.6667, 0.1667, 0.4609], ["Si", 0.8333, 0.5, 0.4609], ["Si", 0.0, 0.8333, 0.4609], ["Si", 0.0, 0.3333, 0.4609], ["C", 1.0, 0.5, 0.4464], ["C", 0.1667, 0.8333, 0.4464], ["C", 0.0, 0.0, 0.4464], ["C", 0.1667, 0.3333, 0.4464], ["C", 0.3333, 0.6667, 0.4464], ["C", 0.3333, 0.1667, 0.4464], ["C", 0.5, 0.5, 0.4464], ["C", 0.6667, 0.8333, 0.4464], ["C", 0.5, 1.0, 0.4464], ["C", 0.6667, 0.3333, 0.4464], ["C", 0.8333, 0.6667, 0.4464], ["C", 0.8333, 0.1667, 0.4464], ["Si", 1.0, 0.5, 0.4025], ["Si", 0.1667, 0.8333, 0.4025], ["Si", 0.0, 0.0, 0.4025], ["Si", 0.1667, 0.3333, 0.4025], ["Si", 0.3333, 0.6667, 0.4025], ["Si", 0.3333, 0.1667, 0.4025], ["Si", 0.5, 0.5, 0.4025], ["Si", 0.6667, 0.8333, 0.4025], ["Si", 0.5, 1.0, 0.4025], ["Si", 0.6667, 0.3333, 0.4025], ["Si", 0.8333, 0.6667, 0.4025], ["Si", 0.8333, 0.1667, 0.4025], ["C", 0.1667, 0.6667, 0.3878], ["C", 0.3333, 0.0, 0.3878], ["C", 0.1667, 0.1667, 0.3878], ["C", 0.3333, 0.5, 0.3878], ["C", 0.5, 0.8333, 0.3878], ["C", 0.5, 0.3333, 0.3878], ["C", 0.6667, 0.6667, 0.3878], ["C", 0.8333, 0.0, 0.3878], ["C", 0.6667, 0.1667, 0.3878], ["C", 0.8333, 0.5, 0.3878], ["C", 0.0, 0.8333, 0.3878], ["C", 0.0, 0.3333, 0.3878], ["H", 0.1667, 0.6667, 0.363], ["H", 0.3333, 0.0, 0.363], ["H", 0.1667, 0.1667, 0.363], ["H", 0.3333, 0.5, 0.363], ["H", 0.5, 0.8333, 0.363], ["H", 0.5, 0.3333, 0.363], ["H", 0.6667, 0.6667, 0.363], ["H", 0.8333, 0.0, 0.363], ["H", 0.6667, 0.1667, 0.363], ["H", 0.8333, 0.5, 0.363], ["H", 0.0, 0.8333, 0.363], ["H", 0.0, 0.3333, 0.363], ["Si", 0.9981, 0.4994, 0.9996], ["Si", 0.1678, 0.8317, 0.0001], ["Si", 0.9933, 0.9916, 0.9983], ["Si", 0.1639, 0.3277, 0.9985], ["Si", 0.3304, 0.6651, 0.9996], ["Si", 0.3295, 0.1607, 0.9991], ["Si", 0.4971, 0.498, 0.008], ["Si", 0.6645, 0.8331, 0.9994], ["Si", 0.4975, 0.998, 0.0013], ["Si", 0.667, 0.3326, 0.0006], ["Si", 0.8295, 0.6595, 0.0005], ["Si", 0.8261, 0.161, 0.9989], ["C", 0.1653, 0.6646, 0.015], ["C", 0.3316, 0.9982, 0.0155], ["C", 0.1627, 0.1608, 0.0133], ["C", 0.3297, 0.4975, 0.0144], ["C", 0.4981, 0.8306, 0.0144], ["C", 0.4965, 0.3301, 0.0143], ["C", 0.6648, 0.666, 0.0148], ["C", 0.8312, 0.9974, 0.0144], ["C", 0.6636, 0.1652, 0.015], ["C", 0.832, 0.4971, 0.0154], ["C", 0.9979, 0.8282, 0.0139], ["C", 0.9969, 0.33, 0.0128], ["Si", 0.1664, 0.6667, 0.0583], ["Si", 0.3325, 0.9993, 0.0586], ["Si", 0.165, 0.1646, 0.0575], ["Si", 0.3321, 0.4997, 0.059], ["Si", 0.4997, 0.8332, 0.0583], ["Si", 0.499, 0.332, 0.0591], ["Si", 0.6668, 0.6674, 0.0592], ["Si", 0.8331, 0.0, 0.058], ["Si", 0.6667, 0.1665, 0.0584], ["Si", 0.834, 0.4996, 0.0586], ["Si", 0.0001, 0.8324, 0.0579], ["Si", 0.9988, 0.332, 0.0574], ["C", 0.1667, 0.5, 0.073], ["C", 0.3333, 0.8333, 0.073], ["C", 0.1667, 1.0, 0.073], ["C", 0.3333, 0.3333, 0.073], ["C", 0.5, 0.6667, 0.073], ["C", 0.5, 0.1667, 0.073], ["C", 0.6667, 0.5, 0.073], ["C", 0.8333, 0.8333, 0.073], ["C", 0.6667, 1.0, 0.073], ["C", 0.8333, 0.3333, 0.073], ["C", 0.0, 0.6667, 0.073], ["C", 0.0, 0.1667, 0.073], ["Si", 0.1667, 0.5, 0.1169], ["Si", 0.3333, 0.8333, 0.1169], ["Si", 0.1667, 1.0, 0.1169], ["Si", 0.3333, 0.3333, 0.1169], ["Si", 0.5, 0.6667, 0.1169], ["Si", 0.5, 0.1667, 0.1169], ["Si", 0.6667, 0.5, 0.1169], ["Si", 0.8333, 0.8333, 0.1169], ["Si", 0.6667, 1.0, 0.1169], ["Si", 0.8333, 0.3333, 0.1169], ["Si", 0.0, 0.6667, 0.1169], ["Si", 0.0, 0.1667, 0.1169], ["C", 0.1667, 0.6667, 0.1316], ["C", 0.3333, 0.0, 0.1316], ["C", 0.1667, 0.1667, 0.1316], ["C", 0.3333, 0.5, 0.1316], ["C", 0.5, 0.8333, 0.1316], ["C", 0.5, 0.3333, 0.1316], ["C", 0.6667, 0.6667, 0.1316], ["C", 0.8333, 0.0, 0.1316], ["C", 0.6667, 0.1667, 0.1316], ["C", 0.8333, 0.5, 0.1316], ["C", 0.0, 0.8333, 0.1316], ["C", 0.0, 0.3333, 0.1316], ["Si", 0.1667, 0.6667, 0.1754], ["Si", 0.3333, 0.0, 0.1754], ["Si", 0.1667, 0.1667, 0.1754], ["Si", 0.3333, 0.5, 0.1754], ["Si", 0.5, 0.8333, 0.1754], ["Si", 0.5, 0.3333, 0.1754], ["Si", 0.6667, 0.6667, 0.1754], ["Si", 0.8333, 0.0, 0.1754], ["Si", 0.6667, 0.1667, 0.1754], ["Si", 0.8333, 0.5, 0.1754], ["Si", 0.0, 0.8333, 0.1754], ["Si", 0.0, 0.3333, 0.1754], ["C", 1.0, 0.5, 0.1899], ["C", 0.1667, 0.8333, 0.1899], ["C", 0.0, 0.0, 0.1899], ["C", 0.1667, 0.3333, 0.1899], ["C", 0.3333, 0.6667, 0.1899], ["C", 0.3333, 0.1667, 0.1899], ["C", 0.5, 0.5, 0.1899], ["C", 0.6667, 0.8333, 0.1899], ["C", 0.5, 1.0, 0.1899], ["C", 0.6667, 0.3333, 0.1899], ["C", 0.8333, 0.6667, 0.1899], ["C", 0.8333, 0.1667, 0.1899], ["Si", 1.0, 0.5, 0.2339], ["Si", 0.1667, 0.8333, 0.2339], ["Si", 0.0, 0.0, 0.2339], ["Si", 0.1667, 0.3333, 0.2339], ["Si", 0.3333, 0.6667, 0.2339], ["Si", 0.3333, 0.1667, 0.2339], ["Si", 0.5, 0.5, 0.2339], ["Si", 0.6667, 0.8333, 0.2339], ["Si", 0.5, 1.0, 0.2339], ["Si", 0.6667, 0.3333, 0.2339], ["Si", 0.8333, 0.6667, 0.2339], ["Si", 0.8333, 0.1667, 0.2339], ["C", 0.1667, 0.6667, 0.2485], ["C", 0.3333, 0.0, 0.2485], ["C", 0.1667, 0.1667, 0.2485], ["C", 0.3333, 0.5, 0.2485], ["C", 0.5, 0.8333, 0.2485], ["C", 0.5, 0.3333, 0.2485], ["C", 0.6667, 0.6667, 0.2485], ["C", 0.8333, 0.0, 0.2485], ["C", 0.6667, 0.1667, 0.2485], ["C", 0.8333, 0.5, 0.2485], ["C", 0.0, 0.8333, 0.2485], ["C", 0.0, 0.3333, 0.2485], ["H", 0.1667, 0.6667, 0.2733], ["H", 0.3333, 0.0, 0.2733], ["H", 0.1667, 0.1667, 0.2733], ["H", 0.3333, 0.5, 0.2733], ["H", 0.5, 0.8333, 0.2733], ["H", 0.5, 0.3333, 0.2733], ["H", 0.6667, 0.6667, 0.2733], ["H", 0.8333, 0.0, 0.2733], ["H", 0.6667, 0.1667, 0.2733], ["H", 0.8333, 0.5, 0.2733], ["H", 0.0, 0.8333, 0.2733], ["H", 0.0, 0.3333, 0.2733], ["Be", 0.9632, 0.3452, 0.9126], ["Hf", 0.0424, 0.2046, 0.8111], ["O", 0.6657, 0.834, 0.9613], ["Hf", 0.1671, 0.0208, 0.704], ["O", 0.8284, 0.5249, 0.7293], ["Hf", 0.3748, 0.9353, 0.8762], ["O", 0.8716, 0.7401, 0.7781], ["O", 0.8154, 0.3466, 0.9066], ["Hf", 0.3608, 0.8493, 0.7054], ["Hf", 0.4419, 0.8444, 0.8015], ["O", 0.2698, 0.2151, 0.7256], ["O", 0.3171, 0.4913, 0.732], ["O", 0.1884, 0.7665, 0.895], ["O", 0.5018, 0.7942, 0.7242], ["O", 0.0403, 0.8983, 0.7382], ["O", 0.3227, 0.6737, 0.6734], ["Be", 0.6933, 0.5548, 0.8364], ["O", 0.8437, 0.1672, 0.6754], ["O", 0.1824, 0.6715, 0.7286], ["O", 0.1871, 0.8933, 0.8443], ["Be", 0.4749, 0.3047, 0.8757], ["O", 0.4425, 0.3699, 0.7702], ["O", 0.618, 0.6184, 0.811], ["O", 0.6449, 0.8845, 0.792], ["Hf", 0.7178, 0.4609, 0.9258], ["O", 0.1962, 0.7745, 0.7896], ["O", 0.3678, 0.0365, 0.9147], ["O", 0.0318, 0.6007, 0.8439], ["O", 0.1682, 0.3053, 0.7742], ["O", 0.1193, 0.4516, 0.8132], ["Hf", 0.8971, 0.4196, 0.815], ["O", 0.5367, 0.328, 0.7187], ["Hf", 0.1844, 0.5196, 0.8598], ["Hf", 0.1679, 0.658, 0.935], ["Be", 0.4627, 0.6457, 0.7441], ["O", 0.794, 0.1382, 0.9618], ["O", 0.6671, 0.3434, 0.9635], ["O", 0.6331, 0.3016, 0.783], ["O", 0.1042, 0.4915, 0.9044], ["O", 0.0215, 0.3776, 0.7282], ["Be", 0.4006, 0.2946, 0.6984], ["O", 0.3906, 0.1451, 0.8606], ["O", 0.1823, 0.8586, 0.6758], ["O", 0.9969, 0.0145, 0.6757], ["O", 0.2262, 0.2039, 0.911], ["Hf", 0.0596, 0.1245, 0.8798], ["O", 0.4559, 0.8178, 0.9074], ["Be", 0.1749, 0.7508, 0.8263], ["O", 0.9997, 0.918, 0.8951], ["Hf", 0.8345, 0.349, 0.7076], ["O", 0.8059, 0.646, 0.9632], ["O", 0.7928, 0.9819, 0.7251], ["O", 0.983, 0.5146, 0.7738], ["O", 0.8238, 0.6689, 0.6738], ["Hf", 0.0045, 0.7512, 0.8723], ["O", 0.8654, 0.2193, 0.7936], ["O", 0.1739, 0.3364, 0.6721], ["Hf", 0.7334, 0.0644, 0.7629], ["Hf", 0.1808, 0.4878, 0.6981], ["Hf", 0.5486, 0.2149, 0.826], ["O", 0.7827, 0.5151, 0.8127], ["O", 0.7016, 0.3608, 0.6736], ["Hf", 0.6532, 0.5196, 0.7766], ["O", 0.493, 0.9867, 0.674], ["O", 0.1943, 0.8419, 0.9618], ["O", 0.8185, 0.7121, 0.851], ["O", 0.615, 0.6278, 0.7378], ["O", 0.5739, 0.4025, 0.8504], ["O", 0.9934, 0.2154, 0.9142], ["O", 0.3324, 0.1703, 0.6728], ["O", 0.696, 0.8628, 0.6751], ["O", 0.3635, 0.5299, 0.8737], ["Be", 0.7292, 0.9699, 0.871], ["O", 0.5181, 0.0137, 0.7713], ["Be", 0.3616, 0.1867, 0.9235], ["O", 0.3551, 0.1153, 0.8], ["O", 0.5012, 0.0053, 0.8355], ["Be", 0.343, 0.9967, 0.9496], ["Be", 0.9384, 0.8956, 0.7644], ["O", 0.7444, 0.9014, 0.9056], ["Hf", 0.0387, 0.7084, 0.7569], ["O", 0.3807, 0.6565, 0.7764], ["Be", 0.2575, 0.0661, 0.8316], ["Hf", 0.4537, 0.1783, 0.7566], ["Hf", 0.7725, 0.8351, 0.8194], ["Be", 0.7446, 0.2344, 0.8802], ["O", 0.327, 0.9964, 0.7272], ["O", 0.9093, 0.6496, 0.9116], ["O", 0.6687, 0.0724, 0.8886], ["Hf", 0.6457, 0.9896, 0.9332], ["O", 0.4877, 0.9917, 0.963], ["O", 0.4915, 0.4741, 0.6749], ["O", 0.1817, 0.3345, 0.9619], ["O", 0.151, 0.1263, 0.837], ["O", 0.7497, 0.2775, 0.8462], ["Hf", 0.8464, 0.8087, 0.9298], ["Be", 0.3011, 0.3388, 0.7518], ["Hf", 0.1725, 0.5005, 0.768], ["O", 0.9269, 0.0016, 0.7874], ["O", 0.9741, 0.9651, 0.961], ["Hf", 0.672, 0.5352, 0.7033], ["O", 0.6509, 0.6209, 0.9143], ["O", 0.6167, 0.8177, 0.8529], ["Hf", 0.5368, 0.6944, 0.8903], ["O", 0.3404, 0.143, 0.9619], ["O", 0.8691, 0.0218, 0.8492], ["O", 0.5142, 0.3224, 0.9103], ["O", 0.007, 0.4887, 0.6736], ["O", 0.002, 0.5184, 0.9619], ["Be", 0.6529, 0.854, 0.71], ["O", 0.3195, 0.658, 0.962], ["Be", 0.849, 0.0264, 0.6894], ["O", 0.0601, 0.2974, 0.856], ["O", 0.3086, 0.7335, 0.8402], ["O", 0.7024, 0.1884, 0.7327], ["Be", 0.1376, 0.2523, 0.9321]]}, "definitions": "The barrier for holes is the channel's valence edge less the insulator's, and that for electrons is the insulator's conduction edge less the channel's. By our own rule, the glass's valence edge passes over one filled level for every 20 anions, which in oxides usually puts it 0.2 to 0.7 eV under the highest, and with nitrogen can put it further. Its conduction edge passes over up to as many empty levels that are spread over fewer than ten atoms.", "run_times": ["r²SCAN and HSE06 on the channel's crystal (8 atoms): 8 s on 16 vCPUs (Intel Xeon).", "melt, quench and vibrations of the glass with PET-MAD, 6 runs (112 atoms): 1,056 to 1,323 s each on 4 vCPUs (Intel Xeon).", "r²SCAN relaxation of the glass in the DFT code, 6 runs (112 atoms): 329 to 565 s each on 16 vCPUs (Intel Xeon).", "levels of the glass in the DFT code, once with HSE06 and twice with dielectric-dependent PBE0, 6 runs (112 atoms): 555 to 1,049 s each on 16 vCPUs (Intel Xeon).", "melt and quench of the insulator on the channel with PET-MAD, 10 runs (284 atoms): 1,128 to 2,516 s each on 16 vCPUs (AMD EPYC).", "r²SCAN relaxation of the stack in the DFT code, 10 runs (380 atoms): 295 to 687 s each on 16 vCPUs (Intel Xeon)."]}